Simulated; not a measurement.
{"formula": "SrAu4Te", "space_group": "F-43m", "property": "orbital make-up of the electronic states", "method": {"name": "r²SCAN, with Löwdin's projections of the states", "program": "our DFT code", "known_error": "In our tests on 61 crystals, our DFT code and VASP agreed within 0.05 eV on a centre and 1 point on a share nine times in ten, but another choice of orbitals often changes a share by 10 to 60% of itself, and typically moves a centre by 0.1 eV, or by 0.3 for an early metal's d and 0.7 for a metal's p."}, "notes": ["Our DFT code projects the states on free atoms' orbitals, made orthogonal by Löwdin's method, and our own script averages over energy, so counts and shares are approximate.", "A shell's centre is the mean energy of the middle 80% of its filled states, over all its element's atoms, and its marks are the means around their 10% and 90% points. Its count includes its share of the bonds, so a formally empty shell has one too.", "Energies are from the Fermi level, and states are counted down to −12 eV, or −17 for Te 5s and Te 5p. A shell may have gaps between its marks, so its centre is a mean and needn't be a level. Weight in a distant band can pull a mark far out, and the centre too.", "Densities of states are of both spins, and are converged to about 5%, except beside narrow peaks and in dips. Those at the Fermi level are averaged over about 0.1 eV, so beside a steep edge they take in its tail.", "The empty d shell of Sr is projected on for the shares, and not for the counts.", "The d shell of Sr is wide enough to take in part of the neighbours' states, so its weight at the Fermi level can be too high.", "These states are calculated without spin–orbit coupling, which would split Au 5d and Te 5p."], "caution": "Some of these results are doubtful; see the notes after them.", "structure": {"cell": {"a": 8.078}, "sites": [["Sr", "4a", 0, 0, 0], ["Au", "16e", 0.6251, 0.6251, 0.6251], ["Te", "4c", 0.25, 0.25, 0.25]], "relaxed_in": "r²SCAN", "starting_structure": "a calculated one from the Alexandria database"}, "values": {"filled_shells": {"Au 5d": {"electrons_per_atom": 9.8, "centre_eV": -4.5, "lower_mark_eV": -6.1, "upper_mark_eV": -2.8}, "Te 5s": {"electrons_per_atom": 1.9, "centre_eV": -11.44, "lower_mark_eV": -11.8, "upper_mark_eV": -6.5}, "Te 5p": {"electrons_per_atom": 4.8, "centre_eV": -2.93, "lower_mark_eV": -5.9, "upper_mark_eV": -0.8}}, "states_at_the_fermi_level_per_eV_per_atom": 0.005, "mean_states_per_eV_per_atom_in_ranges_from_the_fermi_level": {"−1.5 to 0 eV": 0.24, "−0.3 to 0 eV": 0.006, "0 to 0.3 eV": 0.044, "0 to 1.5 eV": 0.34}, "shares_at_the_fermi_level_percent": {"Au 5d": 13, "Te 5p": 12, "Sr 4d": 5, "Te 5s": 2, "the rest": 68}, "states_at_the_fermi_level_per_eV_per_atom_of_its_element": {"Sr 4d": 0.002, "Au 5d": 0.001, "Te 5s": 0.001, "Te 5p": 0.004}}, "ground_state": {"method": "r²SCAN", "program": "our DFT code", "energy_above_hull_meV_per_atom": 170, "magnetic_order": "none"}, "notes_on_the_results": {"notes": ["Within 1.5 eV of the Fermi level the density of states, per eV and atom and averaged over about 0.1 eV, is highest (0.67) at +1.05 eV. Within 1.5 eV of the Fermi level it is lowest (0.002) at −0.10 eV.", "The rest of the states lies in shells that aren't named, such as most elements' outer s, or in no orbital, as between the atoms. At the Fermi level it is so large that the named shells are a poor description. Most metals' empty p shells aren't projected on, so their neighbours' counts and shares take in part of that weight.", "The remaining notes are on the crystal's structure and ground state.", "The ground state's bands, in r²SCAN, touch or overlap only slightly, and that functional can close a real gap."]}, "run_times": {"this_property": ["Our DFT code, r²SCAN single point with density of states, 2 runs (6 atoms, 7×7×7 k-mesh, 14×14×14 k-mesh for the density of states): 32 to 34 s each on 4 vCPUs (AMD EPYC).", "Of these, the runs added for the analysis of the shells (methods run: r²SCAN) used 2.1 vCPU-minutes.", "Of these, the runs added for the analysis of the Fermi level (methods run: r²SCAN) used 2.3 vCPU-minutes.", "A calculation may also rest on runs that weren't added for it."]}}